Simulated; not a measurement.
{"formula": "LiTl2UCl6", "space_group": "P2_1/c", "property": "electric field gradients and quadrupole couplings", "method": {"name": "r²SCAN+U (U = 1 eV on uranium)", "program": "dft", "known_error": "In our tests on 74 crystals, none a known magnet or with a U, 83 quadrupole couplings lay typically 10% from the measured ones, but small ones can be far off, and in four salts with nearly degenerate d orbitals Fe's Mössbauer splittings were mostly 1.6 to 3 times too large."}, "notes": ["The gradients are for atoms at rest. Vzz is the tensor's principal value of largest size. A coupling is the size of eQVzz/h, for the isotope's tabulated quadrupole moment Q (Stone, IAEA, INDC(NDS)-0833, 2021). A site's number counts its element's sites in the structure's order.", "Spin–orbit coupling is left out, which can move the gradients at and beside Tl and U. In our tests it moved some heavy elements' by next to nothing, and Bi's in Bi₂Se₃ by over half.", "We haven't compared a gradient at Tl with measurement, so the known error doesn't cover it.", "The gradients are those of the magnetic state, whose order, uneven filling of the orbitals or slight distortion can give a site a gradient or an asymmetry that the structure's symmetry forbids. Where it makes a site's atoms differ, the largest is given. An NQR line leaves out the hyperfine field of that order, which would split it.", "The remaining notes are on the crystal's structure and ground state.", "The ground state's moments on uranium are the spins alone, without the orbital moments that spin–orbit coupling brings. The real moments on uranium, and their order, may be quite different, or they may vanish.", "In our tests on UO₂, CeO₂ and CeF₃, the gap in r²SCAN+U was about 1 to 3 eV too narrow (against the measured gaps in Chen and Kaltsoyannis, J. Phys. Chem. C 126, 11426, 2022; Lukens et al., Chemical Science, 2023; and Itoh et al., Journal of Luminescence, 2009).", "With spin–orbit coupling a gap in r²SCAN+U is usually too narrow, so it needn't be nearer the real one than the gap without.", "r²SCAN+U can choose the wrong magnetic order, or give one to a crystal that really has none."], "caution": "Some of these results are doubtful; see the notes after them.", "structure": {"cell": {"a": 7.27, "b": 7.504, "c": 12.646, "beta": 124.64}, "sites": [["Li", "2a", 0, 0, 0], ["Tl", "4e", 0.2307, 0.0612, 0.7472], ["U", "2d", 0.5, 0, 0.5], ["Cl", "4e", 0.152, 0.2092, 0.4591], ["Cl", "4e", 0.2507, 0.6974, 0.459], ["Cl", "4e", 0.3225, 0.0145, 0.2407]], "relaxed_in": "r²SCAN+U (U = 1 eV on uranium)", "starting_structure": "a calculated one from the Alexandria database"}, "values": {"sites": {"Li": {"Vzz_1e21_V_per_m2": -0.012, "asymmetry": 0.54, "isotope": "7Li", "quadrupole_coupling_size_MHz": 0.011, "highest_NQR_line_MHz": 0.006}, "Tl": {"Vzz_1e21_V_per_m2": -3.59, "asymmetry": 0.41}, "U": {"Vzz_1e21_V_per_m2": null}, "Cl1": {"Vzz_1e21_V_per_m2": 2.39, "asymmetry": 0.23, "Vzz_axis": "at 15° to its shortest bond (to Li)", "isotope": "35Cl", "quadrupole_coupling_size_MHz": 4.72, "highest_NQR_line_MHz": 2.38}, "Cl2": {"Vzz_1e21_V_per_m2": 2.7, "asymmetry": 0.26, "Vzz_axis": "towards a neighbouring U", "isotope": "35Cl", "quadrupole_coupling_size_MHz": 5.34, "highest_NQR_line_MHz": 2.7}, "Cl3": {"Vzz_1e21_V_per_m2": 2.45, "asymmetry": 0.79, "Vzz_axis": "towards a neighbouring U", "isotope": "35Cl", "quadrupole_coupling_size_MHz": 4.85, "highest_NQR_line_MHz": 2.66}}}, "ground_state": {"method": "r²SCAN+U", "program": "dft", "energy_above_hull_meV_per_atom": 39, "magnetic_order": "ferromagnetic", "kind_of_order_is_decided_in_this_method": false}, "notes_on_the_results": {"notes": ["In 10²¹ V/m², Vzz comes out as −1.16 (asymmetry 0.84) at U. That isn't given as a value, since the f shell may be partly filled, and this calculation can't be relied on for which of its orbitals are filled.", "By Löwdin's projections, Cl1's p orbital along the axis of Vzz holds 1.80 electrons, and the two across it 1.84 each on average; Cl2's p orbital along the axis of Vzz holds 1.79 electrons, and the two across it 1.85 each on average; Cl3's p orbital along the axis of Vzz holds 1.80 electrons, and the two across it 1.84 each on average. These counts move charge from anions to cations, so they compare only between sites with like neighbours, and to about 0.03 electron. In our tests an imbalance of under 0.2 electron followed the gradient poorly.", "Where the asymmetry is near 1, Vzz's sign and axis say little.", "The remaining notes are on the crystal's structure and ground state.", "The magnetic order is undecided, since the lowest states are too close to rank with confidence. The spins lie 7.3 Å or more apart and hardly couple, so they would be paramagnetic at all but the lowest temperatures.", "The gap depends on the order: in r²SCAN+U and on the same k-points, another state, with opposed spins and no net moment, has a gap that is 0.05 eV wider.", "The electrons with a U may settle in several states, and this is the lowest that a search found in this cell."]}, "run_times": {"this_property": ["r²SCAN+U single point with electric field gradients (20 atoms, 72 k-points, spin-polarised): 50 s on 16 vCPUs (Intel Xeon).", "r²SCAN+U single point (20 atoms, 72 k-points, spin-polarised): 57 s on 16 vCPUs (Intel Xeon).", "Together these used 29 vCPU-minutes."]}}